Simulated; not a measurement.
{"material": "amorphous As₄₀Te₅₀Se₁₀", "nominal_atomic_percent": {"As": 40.0, "Se": 10.0, "Te": 50.0}, "how_its_cells_were_made": "A learned potential (a NEP) cooled 6 melts of about 100 atoms (starting temperature 1200 K) at 0.7 K/ps, under 0.3 GPa, and another, PET-MAD, annealed them. VASP, in r²SCAN+rVV10 without spin, then relaxed each glass's atoms and volume at 0 K. The melts were cooled under a load, which was chosen to bring six trial glasses near their measured densities. So fast a quench leaves more disorder than a real glass has, and the composition may really crystallise or unmix.", "cell": "Number 5 of 6. One cell's values scatter about the glass's.", "atoms_in_the_cell": {"As": 40, "Se": 10, "Te": 50}, "structure": {"method": "A learned potential's quench, last relaxed in r²SCAN+rVV10 by our DFT code.", "cubic_cell_side_angstrom": 14.75, "positions_angstrom": {"As": [[13.87, 9.04, 1.39], [4.05, 5.03, 11.66], [12.22, 11.4, 10.64], [13.93, 4.22, 10.02], [6.63, 9.84, 6.17], [0.72, 8.29, 3.19], [11.59, 3.29, 10.02], [13.59, 14.04, 1.47], [8.32, 1.91, 8.45], [0.89, 3.76, 3.68], [13.46, 6.24, 13.34], [14.51, 12.67, 3.33], [10.67, 6.93, 11.08], [9.07, 12.67, 9.37], [10.68, 1.83, 4.18], [4.83, 4.63, 6.25], [0.78, 1.7, 0.02], [0.9, 10.71, 0.69], [3.99, 11.05, 8.2], [2.11, 2.11, 12.7], [3.41, 10.56, 12.38], [0.14, 4.38, 12.33], [3.33, 11.34, 5.79], [11.19, 5.27, 12.89], [12.77, 13.54, 4.9], [10.08, 6.2, 0.18], [1.35, 5.73, 5.15], [0.19, 9.8, 5.14], [14.52, 4.64, 1.64], [0.98, 0.55, 6.29], [6.95, 9.22, 9.65], [6.04, 1.21, 7.72], [7.27, 7.43, 5.95], [9.52, 10.51, 7.25], [4.44, 13.55, 5.35], [11.92, 10.91, 6.89], [3.49, 5.71, 1.96], [5.54, 2.35, 5.58], [6.75, 8.46, 11.99], [9.14, 1.12, 1.13]], "Se": [[1.22, 9.7, 13.29], [3.39, 6.71, 4.1], [3.0, 3.45, 2.66], [1.78, 5.67, 11.07], [2.49, 9.65, 2.18], [4.89, 9.98, 4.52], [1.38, 6.22, 0.83], [12.63, 9.75, 8.89], [11.45, 13.18, 9.17], [10.47, 5.32, 9.31]], "Te": [[7.67, 5.21, 14.39], [3.86, 3.67, 13.88], [3.56, 14.55, 12.26], [8.07, 7.29, 3.43], [8.65, 10.13, 1.03], [13.59, 5.17, 6.97], [8.65, 11.06, 4.86], [9.95, 0.41, 7.05], [4.18, 8.09, 12.4], [10.87, 2.98, 1.74], [2.38, 4.18, 7.03], [6.28, 11.44, 10.82], [7.8, 0.22, 10.51], [5.56, 12.76, 3.08], [6.0, 9.4, 0.97], [9.8, 14.3, 3.1], [1.71, 14.46, 3.83], [12.07, 10.58, 2.57], [9.99, 8.63, 13.9], [3.0, 14.46, 7.93], [12.0, 2.62, 7.48], [12.76, 6.33, 2.76], [5.83, 0.71, 14.43], [13.29, 0.47, 11.36], [1.25, 8.35, 7.07], [4.58, 11.55, 14.62], [4.69, 3.02, 10.09], [11.73, 4.91, 4.91], [10.03, 14.46, 13.72], [4.73, 8.51, 8.32], [7.5, 5.87, 11.72], [6.77, 13.67, 6.66], [13.25, 7.67, 11.17], [7.26, 13.14, 14.05], [6.07, 4.86, 8.55], [1.81, 13.48, 10.28], [9.49, 7.83, 7.24], [12.46, 8.86, 5.29], [13.11, 1.96, 13.64], [12.16, 12.19, 0.2], [9.08, 1.95, 12.27], [14.32, 13.23, 6.99], [9.62, 11.02, 11.32], [5.59, 0.78, 2.47], [7.96, 3.22, 5.12], [7.12, 4.73, 2.94], [1.54, 10.43, 8.93], [13.28, 1.3, 4.36], [0.31, 1.87, 9.74], [1.03, 13.86, 0.01]]}}, "density": {"method": "The volume that VASP's r²SCAN+rVV10 gave after the learned potential's quench.", "known_error": "It was about 4% under the measured density in 32 chalcogenide glasses and films.", "g_per_cm3": 5.26}, "thermal_conductivity": {"method": "Calculated by the harmonic theory of Allen and Feldman, in r²SCAN+rVV10 without spin, by our plane-wave PAW DFT code. That relaxed the cell's atoms again at its volume, to 0.003 eV/Å, and found its force constants by perturbation theory, at 300 eV and Γ. They were interpolated to 4×4×4 wavevectors, with the long-ranged forces of the Born charges. A mode's diffusivity sums its couplings to the others by the heat flux, and we gave that sum's delta function a Gaussian's standard deviation of 0.31 meV, which is four spacings of the lower half of the modes. The modes have Bose–Einstein statistics, and the structure is frozen at every temperature. Anharmonicity, the long free paths of sound waves, any electrons' heat and a film's interfaces are left out.", "known_error": "It usually reads low, and it failed its check on changes. For about 35 chalcogenide glasses and films at room temperature, it gave a median of about 0.75 of the measured value, and 0.6 to 1.15 for eight in ten. Most bulk selenides read about 0.7, as did Ge₂Sb₂Te₅, the best-measured film, while one laboratory's films and two Te-rich glasses mostly read high. It followed the changes among bulk Ge–Ga–Se glasses, but among like tellurides it did worse than assuming none. Other temperatures are unchecked, and many such glasses soften or crystallise below 600 K.", "at_300_k_w_per_m_k": 0.133, "along_x_y_and_z_at_300_k_w_per_m_k": [0.137, 0.118, 0.143], "by_temperature_w_per_m_k": {"100 K": 0.125, "150 K": 0.13, "200 K": 0.131, "250 K": 0.132, "300 K": 0.133, "400 K": 0.133, "500 K": 0.133, "600 K": 0.134}}, "dielectric_response": {"method": "Perturbation theory in r²SCAN+rVV10 by our DFT code, on one shifted k-point, with the ions' part from the harmonic modes at Γ. One soft mode can dominate that part in a cell.", "known_error": "These weren't checked against measurements, and defect levels in a quenched cell's gap can inflate them. In 99 chalcogenide cells the electronic constant was a median 6% above that of a method in VASP, and the static one 9%. In this cell, the program warned that the k-points may be too few for this response.", "electronic_dielectric_constant": 15.5, "static_dielectric_constant": 24.7, "mean_born_charges_e": {"As": 1.05, "Se": -1.5, "Te": -0.54}}, "run_times": ["r²SCAN+rVV10 relaxation, perturbation theory with a field and Allen–Feldman sums in our DFT code (100 atoms): 3,149 s on 16 vCPUs (AMD EPYC)."]}